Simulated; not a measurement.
{"molecule": "ZrMe4", "what": "How tetramethylzirconium ionises, takes up an electron and breaks into ions, in the gas", "formula": "C4H12Zr", "ligands": {"Me": "methyl"}, "about": "Each species is calculated as one molecule in vacuum, in its lowest form found. Molecules are chosen to fill series, and some have never been made.", "series": ["The ions of MMe4, in the gas", "The ions of ZrX4, in the gas", "The ions of ZrCp₄₋ₙMeₙ, in the gas", "The ions of ZrMeₙ, in the gas", "The ions of ZrMe₄₋ₙFₙ, in the gas", "The ions of ZrMe₄₋ₙClₙ, in the gas", "Ions by the loss of Me from MMe4, in the gas", "Ions by the loss of X from ZrX4, in the gas", "Ions by the loss of Me from ZrCp₄₋ₙMeₙ, in the gas", "Ions by the loss of Me from ZrMeₙ, in the gas"], "method": {"program": "PySCF 2.15.1, with density fitting. Our own code converges most of its orbitals, by direct minimisation, moves the atoms, and does some of its sums in a faster order.", "structures": "Relaxed in ωB97X-D3(BJ) and def2-TZVP (def2-SVP on C and H past 12 atoms), with core potentials beyond Kr, and with diffuse s and p functions for an anion. Differences of its forces gave the harmonic vibrations. Hirshfeld's charges and spins rest on spherical, spin-restricted Hartree–Fock atoms in their ground configurations, with fractional fillings.", "search": "A neutral's shapes, conformers and spins were searched with the learned potential OrbMol-v2, and then with DFT. Each ion was relaxed in its likely spins, first in def2-SVP, from the neutral's structure, from forms that the potential proposed and, with up to 8 atoms, from stretched and bent ones. It's the lowest form that any start reached, even if its bonds changed. Other isomers weren't searched for, and may lie lower.", "energies": "Differences of single points on those structures, with all electrons and scalar relativity (X2C), in x2c-TZVPPall with diffuse s, p and d functions (on H, x2c-TZVPall with a diffuse s). Each electronic state is the lowest found in ωB97X-D3(BJ), and the other methods start from it. Open shells are unrestricted, and so is a singlet where that was found to lower it. The main method is ωB97M-V, whose VV10 term is added after convergence, and B2GP-PLYP is a double hybrid. Each species has the spin that is lowest in ωB97M-V, unless all three other functionals put another lower. PBE0, and r²SCAN more so, tend to spread a hole or an extra electron too widely, which makes such ions too stable. An anion counts only if it holds its electron, in ωB97M-V and at its own structure, since the energy of one that doesn't depends on the basis.", "CCSD(T)": "On BHandHLYP's determinant of the same state, in x2c-QZVPPall with diffuse s to f functions (on H, x2c-TZVPPall with diffuse s and p). The empty orbitals are cut to the natural ones with fillings over about 10⁻⁴, and MP2 adds the rest. The valence is correlated, with the outer core of groups 1 to 12 and the filled d shell of groups 13 and 14. It isn't extrapolated to a complete basis.", "shared_terms": "Every method's value includes the same spin–orbit shift, from two-component X2C with Boettger's screening, in a split-valence basis, with 30% exact and 70% non-collinear Slater exchange, whose spin part is scaled where a transition metal's spin would otherwise change. In tests that scaling itself lowered a state by up to 0.14 eV (2% of an ionisation energy), and which states had it isn't recorded. The shift can also miss much of a degenerate level's lowering, which matters most in small radicals of heavy metals. Adiabatic values and thresholds are for 0 K, with the same unscaled zero-point energies. Vertical ones have none. An affinity is positive where the anion lies below the neutral.", "neutrals_whose_search_was_refined_in_PBE0-D3(BJ)_in_dft": ["ZrMe4", "ZrMe3", "CH3"]}, "checks_against_measurements": ["On 24 measured vertical ionisation energies of transition metals' compounds (d⁰ and d¹⁰ halides and oxides, metallocenes and two carbonyls), ωB97M-V is off by a mean of 0.22 eV (2.3%), which passes the limit of 5% that was set beforehand, as do its trends. It had no case like this one, so this counts as unchecked.", "On 23 measured adiabatic ionisation energies of transition metals' compounds (small oxides, carbonyls, Cp compounds and three monofluorides), ωB97M-V is off by a mean of 0.22 eV (2.9%), which passes the limit of 5% that was set beforehand, as do its trends. It had no case like this one, so this counts as unchecked.", "On 36 measured adiabatic electron affinities of transition metals' compounds (mostly oxides and carbonyls, with only two halides), ωB97M-V is off by a mean of 0.20 eV (9.8%), which passes the limit of 12% that was set beforehand, as do its trends. It had no case like this one, so this counts as unchecked.", "On 14 measured vertical detachment energies (two thirds of them of metal halides' closed-shell anions), ωB97M-V is off by a mean of 0.13 eV (2.7%), but that is too few to judge. It gave no value for 1 more. Its mean signed error is -2.0%, and its largest is 0.22 eV. Its differences between related molecules are 17% off, and 5 of the 5 that are clearly not zero have the right sign. The other methods' mean errors are PBE0-D3(BJ) 11.1% on 14, r²SCAN-D4 15.0% on 14, B2GP-PLYP-D3(BJ) 5.4% on 14, CCSD(T) 1.2% on 14.", "On 16 measured thresholds of dissociative ionisation (of halomethanes, three hydrides and three carbonyls), ωB97M-V is off by a mean of 0.25 eV (2.1%), which passes the limit of 3% that was set beforehand, as do its trends. It had no case like this one, so this counts as unchecked.", "Vertical affinities and the other thresholds have no check of their own."], "check_of_the_search": "120 of these molecules, of up to 25 atoms, were drawn at random and calculated again from other starts, with twice the search. Of 63 main-group ones, 59 kept their ionisation energies and adiabatic affinity within 0.05 eV (about 0.5% of an ionisation energy), and in 1 a value changed by over 0.2 eV or only one search found the ion. Of 57 with a transition metal, 54 kept their ionisation energies and adiabatic affinity within 0.05 eV (about 0.5% of an ionisation energy), and in none a value changed by over 0.2 eV or only one search found the ion.", "check_in_a_second_code": "Psi4 1.11 repeated ωB97M-V's single points for 56 small molecules drawn at random, from its own first guess and with no search for the electronic state. Of 99 adiabatic ionisation energies and affinities, 88 agree within 0.02 eV (about 0.2% of an ionisation energy, or 1% of an affinity), and 9 differ by over 0.1 eV. In 8 of those Psi4's total energies are the higher, as they would be if it stopped in a higher state. The median difference is 0.3 meV. ", "ionisation": {"vertical_ionisation_energy": {"eV": {"ωB97M-V": 9.46, "PBE0-D3(BJ)": 9.07, "r²SCAN-D4": 8.83, "B2GP-PLYP-D3(BJ)": 9.28, "CCSD(T)": 9.47}, "agreement": "They agree on its sign, and span 0.64 eV (7% of ωB97M-V's).", "of_which_eV": {"spin–orbit": -0.01}}, "adiabatic_ionisation_energy": {"eV": {"ωB97M-V": 8.62, "PBE0-D3(BJ)": 8.46, "r²SCAN-D4": 8.34, "B2GP-PLYP-D3(BJ)": 8.53, "CCSD(T)": 8.63}, "agreement": "They agree on its sign, and span 0.29 eV (3% of ωB97M-V's).", "of_which_eV": {"zero-point": -0.06, "spin–orbit": 0.0}}, "the_ion's_relaxation_from_the_neutral's_structure_in_ωB97M-V_eV": -0.8, "the_orbital_that_is_emptied_in_ωB97M-V": {"percent_on": {"C 2p": 66, "Zr 4d": 23, "H 1s": 4}, "rms_radius_Å": 2.1, "without_that_electron_it_is_a": "doublet"}}, "attachment": {"adiabatic_electron_affinity": {"eV": {"ωB97M-V": 0.06, "PBE0-D3(BJ)": 0.01, "r²SCAN-D4": 0.03, "B2GP-PLYP-D3(BJ)": 0.0, "CCSD(T)": 0.11}, "agreement": "They leave its sign open, as one is within 0.05 eV of zero, and span 0.11 eV (183% of ωB97M-V's).", "of_which_eV": {"zero-point": 0.08, "spin–orbit": 0.0}}, "anion's_vertical_detachment_energy": {"eV": {"ωB97M-V": 0.63, "PBE0-D3(BJ)": 0.62, "r²SCAN-D4": 0.61, "B2GP-PLYP-D3(BJ)": 0.57, "CCSD(T)": 0.65}, "agreement": "They agree on its sign, and span 0.08 eV (13% of ωB97M-V's).", "of_which_eV": {"spin–orbit": 0.0}}, "the_extra_electron's_orbital_in_the_relaxed_anion_in_ωB97M-V": {"percent_on": {"Zr 4d": 80, "Zr 5s": 10, "H 1s": 6}, "rms_radius_Å": 1.8, "without_that_electron_it_is_a": "singlet"}, "notes": ["At the neutral's structure, ZrMe4⁻ isn't bound in these calculations, so no vertical affinity is given."]}, "breaking": {"a_threshold_is": "The least energy that an electron has to bring, for two parts at rest in their lowest forms. An ion can appear later than that, since no barrier or rate of breaking is calculated, and attachment happens only at the molecule's resonances, which aren't calculated either. A negative threshold means that the step gives out energy. To break a bond into neutrals or an ion pair, an electron usually has to excite the molecule first, which can take several eV more than the energy given. Only the breaks that are listed were calculated, and another, such as one within a ligand or the loss of H2 or HX, may need less.", "breaks": [{"parts": [{"species": "ZrMe3", "name": "trimethylzirconium", "spins": {"ZrMe3": "doublet", "ZrMe3⁺": "singlet", "ZrMe3⁻": "singlet"}, "in_ωB97M-V_eV": {"adiabatic ionisation energy": 6.28, "adiabatic electron affinity": 0.45}}, {"species": "CH3", "name": "methyl radical", "spins": {"CH3": "doublet", "CH3⁺": "singlet", "CH3⁻": "singlet"}, "in_ωB97M-V_eV": {"adiabatic ionisation energy": 9.74, "adiabatic electron affinity": 0.05}}], "thresholds": [{"bond dissociation energy at 0 K": "ZrMe4 → ZrMe3 + CH3", "eV": {"ωB97M-V": 3.23, "PBE0-D3(BJ)": 3.12, "r²SCAN-D4": 2.99, "B2GP-PLYP-D3(BJ)": 3.19, "CCSD(T)": 3.22}, "agreement": "They agree on its sign, and span 0.24 eV (7% of ωB97M-V's).", "of_which_eV": {"zero-point": -0.14, "spin–orbit": 0.0}}, {"dissociative ionisation": "e⁻ + ZrMe4 → ZrMe3⁺ + CH3 + 2 e⁻", "eV": {"ωB97M-V": 9.51, "PBE0-D3(BJ)": 9.39, "r²SCAN-D4": 9.27, "B2GP-PLYP-D3(BJ)": 9.46, "CCSD(T)": 9.55}, "agreement": "They agree on its sign, and span 0.28 eV (3% of ωB97M-V's).", "of_which_eV": {"zero-point": -0.12, "spin–orbit": 0.0}, "dissociation_energy_of_ZrMe4⁺_into_these_in_ωB97M-V_eV": 0.89}, {"dissociative ionisation": "e⁻ + ZrMe4 → ZrMe3 + CH3⁺ + 2 e⁻", "eV": {"ωB97M-V": 12.97, "PBE0-D3(BJ)": 13.11, "r²SCAN-D4": 13.14, "B2GP-PLYP-D3(BJ)": 12.96, "CCSD(T)": 13.02}, "agreement": "They agree on its sign, and span 0.18 eV (1% of ωB97M-V's).", "of_which_eV": {"zero-point": -0.1, "spin–orbit": 0.0}, "dissociation_energy_of_ZrMe4⁺_into_these_in_ωB97M-V_eV": 4.35}, {"dissociative attachment": "e⁻ + ZrMe4 → ZrMe3⁻ + CH3", "eV": {"ωB97M-V": 2.78, "PBE0-D3(BJ)": 2.74, "r²SCAN-D4": 2.64, "B2GP-PLYP-D3(BJ)": 2.64, "CCSD(T)": 2.53}, "agreement": "They agree on its sign, and span 0.25 eV (9% of ωB97M-V's).", "of_which_eV": {"zero-point": -0.21, "spin–orbit": 0.0}, "dissociation_energy_of_ZrMe4⁻_into_these_in_ωB97M-V_eV": 2.85}, {"dissociative attachment": "e⁻ + ZrMe4 → ZrMe3 + CH3⁻", "eV": {"ωB97M-V": 3.18, "PBE0-D3(BJ)": 3.19, "r²SCAN-D4": 3.12, "B2GP-PLYP-D3(BJ)": 3.23, "CCSD(T)": 3.16}, "agreement": "They agree on its sign, and span 0.11 eV (3% of ωB97M-V's).", "of_which_eV": {"zero-point": -0.17, "spin–orbit": 0.0}, "dissociation_energy_of_ZrMe4⁻_into_these_in_ωB97M-V_eV": 3.24}, {"ion pair": "e⁻ + ZrMe4 → ZrMe3⁺ + CH3⁻ + e⁻", "eV": {"ωB97M-V": 9.46, "PBE0-D3(BJ)": 9.46, "r²SCAN-D4": 9.4, "B2GP-PLYP-D3(BJ)": 9.51, "CCSD(T)": 9.5}, "agreement": "They agree on its sign, and span 0.11 eV (1% of ωB97M-V's).", "of_which_eV": {"zero-point": -0.15, "spin–orbit": 0.0}}]}], "notes": ["In ωB97M-V the lowest dissociative ionisation here is e⁻ + ZrMe4 → ZrMe3⁺ + CH3 + 2 e⁻, at 9.51 eV. It's the lowest in the other methods too.", "In ωB97M-V the lowest dissociative attachment here is e⁻ + ZrMe4 → ZrMe3⁻ + CH3, at 2.78 eV. It's the lowest in the other methods too."]}, "structures": [{"species": "ZrMe4", "spin": "singlet", "in_ωB97X-D3(BJ)": {"parts": [{"part": "Zr", "count": 1, "Hirshfeld_charge_e": 0.77}, {"part": "Me", "count": 4, "distances_Å": {"Zr–C": 2.216}, "Hirshfeld_charge_e": -0.19}], "angles_degrees": {"C–Zr–C": [109]}, "zero_point_energy_eV": 3.694, "atoms_Å": "Zr 0.000 0.000 0.000; C -0.045 -1.087 1.930; H -1.042 -1.526 2.123; H 0.691 -1.913 1.941; H 0.194 -0.416 2.776; C 1.460 -0.967 -1.357; H 2.281 -0.275 -1.622; H 0.981 -1.293 -2.299; H 1.915 -1.860 -0.888; C -2.013 -0.050 -0.924; H -2.743 -0.567 -0.272; H -2.395 0.972 -1.108; H -1.999 -0.581 -1.894; C 0.600 2.104 0.351; H -0.197 2.806 0.041; H 0.811 2.290 1.420; H 1.512 2.361 -0.220"}}, {"species": "ZrMe4⁺", "spin": "doublet", "⟨S²⟩_in_ωB97M-V": 0.75, "starts_relaxed": {"by the learned potential": 18, "by DFT": 3}, "in_ωB97X-D3(BJ)": {"parts": [{"part": "Zr", "count": 1, "Hirshfeld_charge_e": 0.87, "Hirshfeld_spin": 0.18}, {"part": "Me", "count": 1, "distances_Å": {"Zr–C": 2.551}, "Hirshfeld_charge_e": 0.34, "Hirshfeld_spin": 0.81}, {"part": "Me", "count": 3, "distances_Å": {"Zr–C": 2.152}, "Hirshfeld_charge_e": -0.07, "Hirshfeld_spin": 0.0}], "angles_degrees": {"C–Zr–C": [107, 112]}, "zero_point_energy_eV": 3.638, "atoms_Å": "Zr 0.000 0.000 0.000; C -0.239 -1.225 2.224; H -1.259 -1.605 2.066; H 0.611 -1.905 2.073; H -0.097 -0.325 2.840; C 1.526 -0.887 -1.232; H 2.463 -0.301 -1.201; H 1.185 -0.933 -2.284; H 1.754 -1.922 -0.912; C -1.828 -0.022 -1.135; H -2.721 -0.116 -0.489; H -1.921 0.930 -1.691; H -1.839 -0.847 -1.870; C 0.528 2.066 0.289; H 1.043 2.233 1.255; H 1.219 2.387 -0.513; H -0.363 2.719 0.252"}}, {"species": "ZrMe4⁻", "spin": "doublet", "⟨S²⟩_in_ωB97M-V": 0.75, "starts_relaxed": {"by the learned potential": 18, "by DFT": 2}, "in_ωB97X-D3(BJ)": {"parts": [{"part": "Zr", "count": 1, "Hirshfeld_charge_e": 0.47, "Hirshfeld_spin": 0.82}, {"part": "Me", "count": 4, "distances_Å": {"Zr–C": 2.312}, "Hirshfeld_charge_e": -0.37, "Hirshfeld_spin": 0.04}], "angles_degrees": {"C–Zr–C": [99, 100, 132]}, "zero_point_energy_eV": 3.616, "atoms_Å": "Zr 0.000 0.000 0.000; C -0.155 -1.510 1.744; H -0.967 -1.278 2.462; H -0.383 -2.512 1.314; H 0.778 -1.619 2.331; C 1.915 -0.788 -1.027; H 2.775 -0.602 -0.344; H 2.150 -0.279 -1.983; H 1.901 -1.877 -1.232; C -2.212 0.030 -0.670; H -2.809 0.527 0.128; H -2.391 0.600 -1.604; H -2.649 -0.978 -0.814; C 0.450 2.267 -0.048; H -0.286 2.883 0.506; H 1.454 2.532 0.337; H 0.414 2.603 -1.110"}}], "run_times": ["ωB97X-D3(BJ) relaxations of a neutral species, with its vibrations, and its single points in four functionals and with spin–orbit coupling, and its ions at that structure, its Hartree–Fock orbitals and its dipole in small fields, in PySCF (17 atoms): 704 s on 8 vCPUs (AMD EPYC).", "CCSD(T) in a quadruple-zeta basis, in PySCF, 11 runs (13 to 17 atoms): 100 to 3,765 s each on 16 vCPUs (AMD EPYC, Intel Xeon).", "search over the ions' shapes, conformers and spins, with the learned potential OrbMol-v2, 3 runs (4 to 17 atoms): 24 to 78 s each on 4 vCPUs (AMD EPYC, Intel Xeon).", "ωB97X-D3(BJ) relaxations of a cation, with its vibrations, and its single points in four functionals and with spin–orbit coupling, in PySCF (17 atoms): 761 s on 8 vCPUs (Intel Xeon).", "ωB97X-D3(BJ) relaxations of an anion, with its vibrations, and its single points in four functionals and with spin–orbit coupling, in PySCF (17 atoms): 383 s on 8 vCPUs (AMD EPYC).", "ωB97X-D3(BJ) relaxations of a neutral species, with its vibrations, and its single points in four functionals and with spin–orbit coupling, and its ions at that structure, its Hartree–Fock orbitals and its dipole in small fields, in PySCF, 2 runs (4 to 13 atoms): 35 to 880 s each on 4 vCPUs (AMD EPYC, Intel Xeon).", "ωB97X-D3(BJ) relaxations of a cation, with its vibrations, and its single points in four functionals and with spin–orbit coupling, in PySCF, 2 runs (4 to 13 atoms): 17 to 345 s each on 4 vCPUs (AMD EPYC).", "ωB97X-D3(BJ) relaxations of an anion, with its vibrations, and its single points in four functionals and with spin–orbit coupling, in PySCF, 2 runs (4 to 13 atoms): 29 to 673 s each on 4 vCPUs (AMD EPYC).", "CCSD(T) in a quadruple-zeta basis, in PySCF, 3 runs (4 atoms): 9 to 14 s each on 4 vCPUs (AMD EPYC)."]}